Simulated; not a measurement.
{"formula": "BaAg2SiSe4", "space_group": "I-42m", "property": "infrared spectrum", "method": {"name": "r²SCAN+rVV10, from the harmonic vibrations at Γ and the Born charges, with the response to a field in r²SCAN", "program": "dft", "known_error": "In our tests of r²SCAN on 200 measured infrared and Raman lines of 41 crystals, half of the frequencies were within 1.6% and nine in ten within 7%, soft ones worst, but no intensity was compared with a measurement."}, "notes": ["By symmetry, the optical modes are 2A1 + 2B1, seen in Raman spectra alone; 4B2 + 6E, seen in both Raman and infrared spectra; and A2, seen in neither.", "Only a few kinds of bond are examined in naming a mode's motion, so it may also stretch others.", "The lines are at their harmonic, transverse frequencies, and a negative one is imaginary. Stability away from Γ wasn't calculated. Intensities are areas, averaged over directions and for a mole of the formula as it's written. A relative one has the largest as 100, and is null where symmetry forbids the line. Brackets give the direction of the field that is absorbed. Only the main shares of the kinetic energy are given.", "The remaining notes are on the crystal's structure and ground state.", "r²SCAN+rVV10 puts Cu's and Ag's filled d levels too high, so such a compound's gap is typically 0.6 to 1.1 eV too narrow, and can close."], "caution": "Some of these results are doubtful; see the notes after them.", "structure": {"cell": {"a": 7.073, "c": 8.221}, "sites": [["Ag", "4d", 0, 0.5, 0.25], ["Ba", "2a", 0, 0, 0], ["Si", "2b", 0, 0, 0.5], ["Se", "8i", 0.1887, 0.1887, 0.3458]], "relaxed_in": "r²SCAN+rVV10", "starting_structure": "a calculated one from the Open Quantum Materials Database"}, "values": {"infrared_active_lines": 10, "strongest_line_cm-1": 413, "its_intensity_km_per_mol": 697, "total_intensity_km_per_mol": 1614, "highest_polar_longitudinal_frequency_cm-1": 428, "lines": [{"frequency_cm-1": -15, "symmetry": "B1", "relative_intensity": null, "raman_active": true, "kinetic_energy": "Ag 100%"}, {"frequency_cm-1": 35, "symmetry": "E (⊥ c)", "relative_intensity": 0, "raman_active": true, "kinetic_energy": "Se 39%, Ba 33%, Ag 27%"}, {"frequency_cm-1": 48, "symmetry": "B2 (∥ c)", "relative_intensity": 0, "raman_active": true, "kinetic_energy": "Ag 66%, Ba 19%"}, {"frequency_cm-1": 78, "symmetry": "E (⊥ c)", "relative_intensity": 0, "raman_active": true, "kinetic_energy": "Ag 75%, Se 20%"}, {"frequency_cm-1": 101, "symmetry": "B2 (∥ c)", "relative_intensity": 15, "raman_active": true, "kinetic_energy": "Ba 57%, Se 36%"}, {"frequency_cm-1": 106, "symmetry": "E (⊥ c)", "relative_intensity": 39, "raman_active": true, "kinetic_energy": "Se 47%, Ba 44%"}, {"frequency_cm-1": 116, "symmetry": "A1", "relative_intensity": null, "raman_active": true, "kinetic_energy": "Se 100%", "motion": "bends SiSe₄ groups"}, {"frequency_cm-1": 126, "symmetry": "E (⊥ c)", "relative_intensity": 3, "raman_active": true, "kinetic_energy": "Se 51%, Ag 43%", "motion": "stretches Ag–Se"}, {"frequency_cm-1": 143, "symmetry": "A2", "relative_intensity": null, "raman_active": false, "kinetic_energy": "Se 100%", "motion": "turns SiSe₄ groups"}, {"frequency_cm-1": 149, "symmetry": "B1", "relative_intensity": null, "raman_active": true, "kinetic_energy": "Se 100%", "motion": "bends SiSe₄ groups"}, {"frequency_cm-1": 164, "symmetry": "B2 (∥ c)", "relative_intensity": 5, "raman_active": true, "kinetic_energy": "Se 87%", "motion": "bends SiSe₄ groups"}, {"frequency_cm-1": 180, "symmetry": "E (⊥ c)", "relative_intensity": 11, "raman_active": true, "kinetic_energy": "Se 79%, Ag 17%", "motion": "bends SiSe₄ groups"}, {"frequency_cm-1": 227, "symmetry": "A1", "relative_intensity": null, "raman_active": true, "kinetic_energy": "Se 100%", "motion": "stretches Si–Se symmetrically"}, {"frequency_cm-1": 402, "symmetry": "B2 (∥ c)", "relative_intensity": 57, "raman_active": true, "kinetic_energy": "Si 84%, Se 16%", "motion": "stretches Si–Se antisymmetrically"}, {"frequency_cm-1": 413, "symmetry": "E (⊥ c)", "relative_intensity": 100, "raman_active": true, "kinetic_energy": "Si 82%, Se 18%", "motion": "stretches Si–Se antisymmetrically"}]}, "ground_state": {"method": "r²SCAN+rVV10", "program": "dft", "energy_above_hull_meV_per_atom": 0, "magnetic_order": "none"}, "notes_on_the_results": {"notes": ["The Born charges, as means over directions and each element's atoms, are 1.16 for Ag, 2.77 for Ba, 2.71 for Si and −1.95 for Se. A line's dipole needn't follow from the mean Born charges, since their principal values run from 0.57 to 1.46 for Ag and from −2.65 to −1.56 for Se.", "The lowest vibration at Γ, at 15i cm⁻¹, is too near zero to tell whether the crystal would distort."]}, "run_times": {"this_property": ["r²SCAN+rVV10 finite-difference Γ-point phonons with their ground state (8 atoms, 5×5×5 k-mesh): 43 s on 16 vCPUs (AMD EPYC).", "r²SCAN DFPT permittivity and Born charges with their ground state (8 atoms, 5×5×5 k-mesh, further k-points of its own for the field's response): 22 s on 16 vCPUs (AMD EPYC).", "Together these used 17 vCPU-minutes."]}}